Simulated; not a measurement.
{"formula": "InF4", "space_group": "C2/m", "property": "a calculation that gave no result", "of": {"calculation": "the phonons' Boltzmann equation", "settings": {"functional": "r2SCAN", "temperature": 300, "grain": 100}}, "method": {"name": "the phonons' Boltzmann equation, for the crystal as relaxed in r²SCAN+rVV10", "program": "dft"}, "notes": ["The remaining notes are on the crystal's structure and ground state.", "The gap of a halide in r²SCAN+rVV10 is typically 25 to 35% too narrow, by our tests."], "structure": {"cell": {"a": 5.741, "b": 10.033, "c": 5.496, "beta": 99.31}, "sites": [["In", "4g", 0, 0.1667, 0], ["F", "4i", 0.0824, 0, 0.7996], ["F", "4i", 0.3978, 0, 0.5551], ["F", "8j", 0.1675, 0.2995, 0.7914]], "relaxed_in": "r²SCAN+rVV10", "starting_structure": "a calculated one from the Open Quantum Materials Database"}, "ground_state": {"method": "r²SCAN+rVV10", "program": "dft", "energy_above_hull_meV_per_atom": 114, "magnetic_order": "none"}, "notes_on_the_results": {"notes": ["The conductivity isn't settled, since the fitted force constants miss the harmonic forces by 9.6%, where the limit is 5%. That is a failure of the fit, which can come of displacing a loosely held atom too far, and isn't a finding about the crystal."]}, "run_times": {"this_calculation": ["Drawing of randomly displaced supercells: 2 s on 4 vCPUs (Intel Xeon).", "r²SCAN+rVV10 single point, 44 runs: from 7 s (30 atoms, 6 k-points) to 16 s (50 atoms, 4 k-points) on 4 vCPUs (AMD EPYC), summing to 8.3 min.", "r²SCAN+rVV10 single point, 102 runs: from 5 s (40 atoms, 2×2×2 k-mesh) to 14 s (50 atoms, 2×2×2 k-mesh) on 16 vCPUs, summing to 13 min.", "r²SCAN DFPT permittivity and Born charges with their ground state (10 atoms, 64 k-points, further k-points of its own for the field's response): 11 s on 16 vCPUs (AMD EPYC).", "phono3py, harmonic phonons, after a fit of force constants to given forces (10 atoms, 990 q-points): 56 s on 16 vCPUs (AMD EPYC).", "Together these used 4.4 vCPU-hours."]}}